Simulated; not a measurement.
{"formula": "Ca4ZnGa2", "space_group": "R-3m", "property": "relaxed structure and formation energy", "method": {"name": "r²SCAN", "program": "dft", "known_error": "On alloys and other crystals with few anions or none in our tests, it missed measured formation enthalpies by 0.05 eV per atom and volumes by 1.5% on average. Its competing phases and elements may have used any of our builds. Put on one zero, their energies agreed within 0.13 meV per atom in nine of ten, but about one magnetic run in fifty ended in another state."}, "notes": ["A learned potential took the relaxation's first steps, and DFT finished it. No distortion of lower symmetry was looked for, except any that an order of spins or orbitals brings, so the crystal may be unstable against one.", "The hull is built from a list of measured and predicted phases of these elements, in the same method. Most of those were relaxed by a learned potential and then loosely by DFT, which in a few left the potential's cell as it was.", "The states at the Fermi level are averaged over about 0.1 eV.", "A label such as Ca1 counts that element's sites, in the structure's order.", "The formation energy is relative to fcc Ca, hcp Zn and α-Ga.", "Our list of phases has no other structure of this formula, so none was compared."], "caution": "Some of these results are doubtful; see the notes after them.", "structure": {"cell": {"a": 5.15, "c": 25.392}, "sites": [["Ca", "6c", 0, 0, 0.1249], ["Ca", "6c", 0, 0, 0.3751], ["Zn", "3a", 0, 0, 0], ["Ga", "6c", 0, 0, 0.2518]], "relaxed_in": "r²SCAN", "before_relaxation": {"source": "a calculated one from the Alexandria database", "space_group": "R-3m", "cell": {"a": 5.175, "c": 25.556}, "sites": [["Ca", "6c", 0, 0, 0.1253], ["Ca", "6c", 0, 0, 0.3754], ["Zn", "3a", 0, 0, 0], ["Ga", "6c", 0, 0, 0.2523]]}}, "values": {"formation_energy_eV_per_atom": -0.337, "energy_above_hull_meV_per_atom": 70, "cohesive_energy_eV_per_atom": 2.55, "band_gap_eV": 0.0, "states_at_fermi_level_per_eV_per_atom": 0.75, "unenhanced_sommerfeld_coefficient_mJ_per_K2_per_mol_of_atoms": 1.76, "density_g_per_cm3": 3.12, "volume_Å3_per_atom": 27.77, "magnetic_order": "ferromagnetic", "kind_of_order_is_decided_in_this_method": false, "net_moment_μB_per_formula_unit": 0.58, "dimensions_of_bonding": 3, "is_polar": false, "nearest_neighbours_Å": {"Ca–Ga": 3.13, "Ca–Zn": 3.16}, "neighbours": {"Ca1": "4 Ga (3 at 3.17 and 1 at 3.22 Å), 1 Zn at 3.17 Å and 6 Ca at 3.65 Å", "Ca2": "4 Ga (1 at 3.13 and 3 at 3.14 Å), 3 Zn at 3.16 Å and 6 Ca at 3.65 Å", "Zn": "8 Ca (6 at 3.16 and 2 at 3.17 Å)", "Ga": "8 Ca at 3.13 to 3.22 Å"}, "shortest_distances_of_other_pairs_Å": {"Zn–Ga": 3.62}, "lowest_mixture_of_other_formulas": [{"formula": "Ca28Ga11", "space_group": "Imm2", "share_of_atoms": 0.439, "formation_energy_eV_per_atom": -0.362, "structure_is_from": "the Materials Project"}, {"formula": "Ca8Ga7", "space_group": "P2_13", "share_of_atoms": 0.347, "formation_energy_eV_per_atom": -0.519, "structure_is_by_analogy": true}, {"formula": "CaZn2", "space_group": "Imma", "share_of_atoms": 0.214, "formation_energy_eV_per_atom": -0.318, "structure_is_from": "the Materials Project"}], "energy_above_that_mixture_meV_per_atom": 70}, "notes_on_the_results": {"notes": ["The magnetic order is undecided, since a rougher run with opposed spins, which are slight within the atomic spheres, ended near or below parallel spins and wasn't followed up. DFT often gives a metal weak moments that the real one lacks, so this one's may not be real."]}, "run_times": {"relaxation_and_ground_state": ["The learned potential PET-MAD, first guess at the structure, which DFT may not use (7 atoms): 14 s on 4 vCPUs (AMD EPYC).", "r²SCAN single point, 9 runs: from 10 s (7 atoms, 196 k-points, light settings) to 58 s (7 atoms, 196 k-points, spin-polarised, light settings) on 4 vCPUs (Intel Xeon), summing to 4.1 min.", "r²SCAN single point, 4 runs (14 atoms, 100 k-points, spin-polarised, light settings): 7 to 19 s each on 16 vCPUs, summing to 57 s.", "r²SCAN relaxation (7 atoms, 196 k-points, spin-polarised, 4 steps): 15 s on 16 vCPUs (Intel Xeon).", "r²SCAN single point with band energies (7 atoms, 500 k-points, bands at 150 k-points, spin-polarised): 9 s on 16 vCPUs (AMD EPYC).", "Together these used 39 vCPU-minutes."]}}